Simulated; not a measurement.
{"formula": "NdTa7O19", "space_group": "P-6c2", "property": "Bader charges", "method": {"name": "r²SCAN, with Bader's analysis of the density", "program": "our DFT code", "known_error": "In our tests on ten compounds of lanthanides with 4f in the core, our DFT code's charge on the lanthanide was 0.03 to 0.08 e higher than VASP's, and no other element's differed by more."}, "notes": ["Sites are numbered by element in the order of the structure's list, and are given only where an element's atoms differ by 0.05 e or more.", "A Bader charge is not an oxidation state: in a salt it's usually smaller, and in an alloy it also counts how the atoms share the space.", "Our own script averages the atoms' charges, and gives any maximum of the density on a bond between two like atoms of a non-metal or metalloid to those atoms.", "The values leave out spin–orbit coupling.", "The remaining notes are on the crystal's structure and ground state.", "Nd is calculated as trivalent, with its 4f electrons held in the core, so their moment and levels are left out. Its PAW file is pslibrary's, regenerated with an added f projector that was set by agreement with VASP.", "The gap in r²SCAN is usually too narrow, but the 4f levels that are left out, above all Pr's and Tb's, can really lie inside a wide gap, and make the real one narrower still.", "With spin–orbit coupling a gap in r²SCAN is usually too narrow, so it needn't be nearer the real one than the gap without.", "The ground state's values with spin–orbit coupling are our DFT code's without it, plus the changes that VASP finds in r²SCAN, since our DFT code can't add it with our PAW files that hold 4f electrons in the core."], "caution": "The crystal's structure or ground state is in some doubt; see the notes after the results.", "structure": {"cell": {"a": 6.232, "c": 19.981}, "sites": [["Nd", "2a", 0, 0, 0], ["Ta", "2c", "1/3", "2/3", 0], ["Ta", "12l", 0.0266, 0.3345, 0.1561], ["O", "4g", 0, 0, 0.1319], ["O", "4h", "1/3", "2/3", 0.1677], ["O", "6k", 0.0431, 0.2896, 0.25], ["O", "12l", 0.0976, 0.3855, 0.057], ["O", "12l", 0.4205, 0.0874, 0.6536]], "relaxed_in": "r²SCAN", "starting_structure": "a measured one from the Crystallography Open Database"}, "values": {"mean_charges_e": {"Nd": 2.31, "Ta": 3.07, "O": -1.25}, "charges_of_unlike_sites_e": {"O1": -1.31, "O2": -1.25, "O3": -1.18, "O4": -1.3, "O5": -1.23}, "mean_basin_volumes_Å3": {"Nd": 17.1, "Ta": 8.9, "O": 13.2}}, "ground_state": {"method": "r²SCAN", "program": "our DFT code", "energy_above_hull_meV_per_atom": 0, "magnetic_order_without_4f_moments": "none"}, "notes_on_the_results": {"notes": ["The remaining notes are on the crystal's structure and ground state.", "Learned potentials relaxed some other structures of this formula and put them higher, and DFT didn't calculate them, so one may still be lower.", "The ground state's band edges weren't searched for again with spin–orbit coupling, so its gap with that may be too wide."]}, "run_times": {"this_property": ["Our DFT code, r²SCAN single point with Bader charges (54 atoms, 72 k-points): 52 s on 16 vCPUs (AMD EPYC)."]}}